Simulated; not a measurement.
{"formula": "Ag2Pd14Te9", "space_group": "I4/m", "property": "Bader charges", "method": {"name": "r²SCAN, with Bader's analysis of the density", "program": "our DFT code", "known_error": "In our tests on over 100 crystals, our DFT code's and VASP's mean charges of an element differed by 0.01 e in the median, and by about 0.3 e at most, in perchlorates, where our DFT code's match a calculation with all the electrons."}, "notes": ["Sites are numbered by element in the order of the structure's list, and are given only where an element's atoms differ by 0.05 e or more.", "A Bader charge is not an oxidation state: in a salt it's usually smaller, and in an alloy it also counts how the atoms share the space.", "Our own script averages the atoms' charges, and gives any maximum of the density on a bond between two like atoms of a non-metal or metalloid to those atoms.", "Electrons between the atoms, as in an electride, count as an atom's unless the density has a maximum there.", "The values leave out spin–orbit coupling."], "structure": {"cell": {"a": 9.032, "c": 11.97}, "sites": [["Ag", "4e", 0, 0, 0.3142], ["Pd", "4c", 0, 0.5, 0], ["Pd", "8h", 0.2948, 0.4063, 0], ["Pd", "16i", 0.0713, 0.2194, 0.1414], ["Te", "2a", 0, 0, 0], ["Te", "16i", 0.1278, 0.3105, 0.3539]], "relaxed_in": "r²SCAN", "starting_structure": "a measured one from the Crystallography Open Database"}, "values": {"mean_charges_e": {"Ag": 0.22, "Pd": -0.13, "Te": 0.16}, "charges_of_unlike_sites_e": {"Te1": 0.29, "Te2": 0.14}, "mean_basin_volumes_Å3": {"Ag": 17.2, "Pd": 17.6, "Te": 23.0}}, "ground_state": {"method": "r²SCAN", "program": "our DFT code", "energy_above_hull_meV_per_atom": 40, "magnetic_order": "none"}, "run_times": {"this_property": ["Our DFT code, r²SCAN single point with Bader charges (25 atoms, 192 k-points): 45 s on 16 vCPUs (AMD EPYC)."]}}